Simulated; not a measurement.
{"title": "A matched pair for the selective deposition of P-doped Si: PH₃, with no inhibitor, on Cl-terminated SiGe and on SiO₂", "precursor": "PH₃ [phosphine]", "series": ["Selective deposition: PH₃ [phosphine], with no inhibitor, on two surfaces. The first is each member in turn, and the second is amorphous SiO₂ with 4.1 OH per nm²", "Selective deposition: each precursor, with no inhibitor, on two surfaces. The first is Si₀.₅Ge₀.₅(100)-(2×1), with one Cl on each dimer atom, and the second is amorphous SiO₂ with 4.1 OH per nm²"], "method": "Plane-wave PAW DFT, on periodic slabs. Learned potentials quenched any glass and proposed the poses and paths, and r²SCAN+rVV10 refined the lowest, so it gives the structures, bond lengths and charges. The other functionals' energies are single points on those structures, with hybrids only where the slab has a gap. A lower pose or path may exist, and only a few sorts of first reaction were searched.", "known_errors": "Such calculations failed our test of whether they predict a measured selectivity. A kinetic rule, which we fixed beforehand, turned their energies into a call of growth on one surface, on the other, or with no selectivity. It was right for 22 of 50 published cases (44%), where always saying “no selectivity” is right for 25. Of the 25 selective cases it got 6 and had 3 backwards, and it called 9 of the other 25 selective. Where all the functionals agreed it was right for 19 of 38. On 24 further cases it got 11, as does that same guess. This tests the slabs, the energies and that rule together, and says nothing of any one energy's accuracy. The simpler comparisons of rates that are given here weren't tested themselves, and neither they nor the methods' agreement should be read as a forecast of whether or where a film grows. Each surface is one small, ideal patch, which is taken to stay as it is. A rate is that of the most reactive site that was found, however scarce, so a face with few such sites can seem as reactive as one with many. Steps, grain boundaries, dirt, later reactions, the precursor's decomposition in the gas and the growth of nuclei are left out, so a ratio of first steps' rates isn't a film's selectivity. This method's transition states missed our check against measurements: r²SCAN+rVV10 put 18 of 19, mostly of small molecules on silicon and metals, lower against the gas than experiments do, and was off by 0.38 eV on average (76% of their mean size, or 3.7 decades in a rate at 250 °C), and rev-vdW-DF2 by 0.30 eV (59%). A second check judged r²SCAN+rVV10's mean errors by pass marks that we fixed beforehand. Its measurements are mostly of small molecules, and its desorptions mostly of weakly bound ones, near 200 K. The 55 free-energy barriers to desorption from metals were 22% off, mostly too high, which passes, but is no better than guessing one value for all (rev-vdW-DF2 was 30% off, mostly too low, and misses). Without Au and Ag r²SCAN+rVV10's error is 32%, which would miss. The 31 on bare oxides and graphite were 18% off, which passes (rev-vdW-DF2 was 29% off, and misses). The 20 prefactors of desorption were 1.5 decades off, mostly too high, which only just passes, but is no better than guessing one value for all. The 16 free-energy barriers to a first reaction on metals were 26% off, mostly too low, which misses (rev-vdW-DF2 was 26% off, mostly too low, and misses). The 14 free-energy barriers to a layer's decomposition on metals were 51% off, mostly too high, which misses, and is no better than guessing one value for all (rev-vdW-DF2 was 50% off, and misses). The worst was four times too high, in a perfect layer that left its fragments no free site, and 3 more layers gave no value. The 10 chances that a precursor reacts at a collision were 4.2 decades off, too high in 8, which misses, and is no better than guessing one value for all (rev-vdW-DF2 was 4.0 decades off, too high in 8, and misses). About half of those references are our estimates from the dose that saturates a face, whereas the calculation is for its best site. The 12 chances that H₂ or CH₄ reacts at a collision with a metal were 1.6 decades off, too high in 12, which passes (rev-vdW-DF2 was 1.0 decades off, too high in 10, and passes). The 43 full layers' densities were 27% off, which misses. On metals the outcome was right for 42 of 43 molecules that react on heating, and 18 of 27 that leave whole, which misses. Another 5 of its slowest cases hadn't ended. No rate was checked for a precursor of Mo, Ru or Hf, on a native oxide, or for any precursor on a layer. The SiO₂ slab isn't in its lowest form. The values here count from the slab as it was prepared, unless they say otherwise.", "definitions": "Energies are electronic ones, in eV, with no zero-point term. A binding energy, a top and a reaction energy count from the surface and the molecule apart, and are negative where they lie lower. A reaction's top is its highest saddle, or what stands in for one, and its products may lie higher still. Its barrier is that top above the whole molecule's bound state, as it's given. No barrier was searched between that state and the gas or a path's start, so the desorption barrier is taken as the binding's size. A reaction's values are those of the site where its path was followed, and its product may lie lower at another. A table of the fastest reaction's rates takes each method's own fastest at each temperature. A star marks what is bound to the surface, and ·H a molecule or ligand that has taken up a hydrogen.", "rates": {"about": "Rates are by transition-state theory, from each named method's energies on r²SCAN+rVV10's structures, with a value for each temperature. The spread is the range of the methods' logarithms. rev-vdW-DF2 and optB88-vdW are close kin, so their agreement shows little. Gases are ideal, with their translation, rigid rotation, symmetry number and spin. Calculated vibrations are r²SCAN+rVV10's harmonic ones, of the whole molecule and of the surface's light atoms that it engages. A small imaginary one counts as real, and any under 50 cm⁻¹ is raised to that. Estimated vibrations come from a rule of ours, which turns a gas's rigid motions into soft vibrations and is fitted to calculated ones, so their prefactors are only typical ones. On 919 calculated states, most of them outside that fit, it misses the free energy's thermal part by 12% on average (about 13-fold in a rate at 280 °C), and by far more with bulky ligands, so it's shifted to match a like calculated state where there is one. Every site is taken to cover 0.2 nm², to match the calculated one, to ignore its neighbours and to trap each molecule that strikes it while it's empty. Desorption follows from that by detailed balance. “At once” marks a constant over kT/h, about 10¹³ s⁻¹, where this theory fails and no spread is given. A reaction's rate is how fast an unreacted site is converted for good, if that were its only reaction. A product can fall back until its by-product leaves, or until a further step uses it up, which is assumed to take a second. Only the time that a site spends unreacted is counted, so a rate can exceed that step's. The rate includes the wait for a molecule, so it can't exceed the collisions, and methods that all reach that limit may still differ on the barrier. Tunnelling, other conformers and a weakly bound molecule's free gliding are left out, so the spread isn't the whole error. These are single steps on an ideal face, and not rates of growth.", "celsius": [400, 500, 600], "pressures_Pa": {"precursor": 10}}, "surfaces": {"Cl-terminated SiGe": {"is": "Si₀.₅Ge₀.₅(100)-(2×1), with one Cl on each dimer atom", "note": "The alloy is one random arrangement, with each layer half Ge and every dimer Si–Ge, whereas Ge gathers at a real face.", "slab's_band_edges_from_the_vacuum_eV": {"r²SCAN+rVV10": {"highest_filled": -6.31, "lowest_empty": -4.83}, "HSE06-D3(BJ)": {"highest_filled": -6.61, "lowest_empty": -4.71}}}, "SiO₂": {"is": "amorphous SiO₂ with 4.1 OH per nm²", "note": "This is one patch of 1.5 nm² of one glass, whose sites differ from each other and from other patches'. It has strained small rings, and hollows about 5 Å deep.", "slab's_band_edges_from_the_vacuum_eV": {"r²SCAN+rVV10": {"highest_filled": -8.15, "lowest_empty": -1.93}, "HSE06-D3(BJ)": {"highest_filled": -9.09, "lowest_empty": -1.75}}}}, "precursor_on_the_clean_surfaces": {"SiO₂": {"cell": "1.45 nm², 101 atoms before the gas, 1×1 k-points and 540 eV", "whole_molecule": {"held_by": "1 hydrogen bond between its P and the face's H", "shortest_distances_Å": {"its P to the face's H": 2.31}, "bader_charge_of_the_bound_molecule_e": 0.07, "binding_energy_eV": {"r²SCAN+rVV10": -0.48, "rev-vdW-DF2": -0.47, "optB88-vdW": -0.56, "HSE06-D3(BJ)": -0.56, "ωB97M-V": -0.46, "spread": "0.10 eV (21%)"}, "vibrations": "calculated", "desorption": {"log10_prefactor_per_second_at_500_C": 14.3, "log10_rate_constant_per_second": {"r²SCAN+rVV10": [12.0, 12.3, 12.5], "rev-vdW-DF2": [12.1, 12.4, 12.6], "optB88-vdW": [11.4, 11.8, 12.1], "HSE06-D3(BJ)": [11.4, 11.8, 12.1], "ωB97M-V": [12.1, 12.4, 12.6], "spread": [0.7, 0.6, 0.5]}}}, "fastest_reaction_by_r²SCAN+rVV10_at_500_C": {"equation": "O–H* + PH₃ → O–PH₂* + H₂", "sort": "exchange of its H with the face's O–H", "lengths_at_its_top_Å": {"O–H, parting": 1.14, "P–H, parting": 1.73, "H–H, forming": 1.12, "P–O, forming": 1.93}, "barrier_eV": {"r²SCAN+rVV10": 2.99, "rev-vdW-DF2": 2.85, "optB88-vdW": 2.92, "HSE06-D3(BJ)": 3.07, "ωB97M-V": 3.19, "spread": "0.34 eV (11%)"}, "top_eV": {"r²SCAN+rVV10": 2.51, "rev-vdW-DF2": 2.38, "optB88-vdW": 2.36, "HSE06-D3(BJ)": 2.51, "ωB97M-V": 2.73, "spread": "0.37 eV (15%)"}, "reaction_energy_with_the_by_product_in_the_gas_eV": {"r²SCAN+rVV10": 0.12, "rev-vdW-DF2": 0.05, "optB88-vdW": -0.04, "HSE06-D3(BJ)": 0.1, "ωB97M-V": 0.13, "spread": "0.17 eV (142%)"}, "desorption_barrier_of_the_by_product_eV": {"r²SCAN+rVV10": 0.07, "rev-vdW-DF2": 0.06, "optB88-vdW": 0.08, "HSE06-D3(BJ)": 0.07, "ωB97M-V": 0.08, "spread": "0.02 eV"}, "vibrations": "calculated", "log10_prefactor_per_second_at_500_C": 11.0}, "log10_rate_of_the_fastest_reaction_per_site_per_second": {"r²SCAN+rVV10": [-17.0, -15.3, -13.4], "rev-vdW-DF2": [-16.7, -14.4, -12.7], "optB88-vdW": [-16.6, -14.3, -12.5], "HSE06-D3(BJ)": [-16.5, -15.3, -13.4], "ωB97M-V": [-17.4, -16.5, -14.7], "spread": [0.9, 2.2, 2.2]}, "other_reactions": [{"equation": "PH₃ → PH₂* + H*, with the H going to the face's O, opening one of the face's Si–O bonds", "r²SCAN+rVV10": {"top_eV": 1.92, "reaction_energy_eV": 0.66}, "notes_on_the_results": {"doubts": ["At 500 °C its product mostly falls back."]}}]}}, "run_times": {"about": "Measured hours of all the calculations that this pair draws on, most of which other records share. A card is a GPU.", "programs": ["dft", "dft", "PET-MAD-S 1.6.0", "simple-dftd3 1.7"], "r²SCAN+rVV10": {"core_hours": 124.21}, "rev-vdW-DF2": {"core_hours": 14.18}, "optB88-vdW": {"core_hours": 14.05}, "HSE06-D3(BJ)": {"core_hours": 70.48}, "ωB97M-V": {"core_hours": 372.44, "card_hours": 0.01}, "searches, and other runs": {"core_hours": 100.04, "card_hours": 0.15}}}